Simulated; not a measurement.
{"material": "amorphous SiO₂/largely crystalline HfO₂ with an oxide layer of 50% Be and 50% Ge", "family": "dipole layers between amorphous silica and largely crystalline hafnia", "design": {"dopant": "Be", "codopant": "Ge", "share": 50}, "added_cations_1e14_per_cm2": {"Be": 3.63, "Ge": 3.63}, "method": "Learned potentials made this structure. NEP89 quenched the two films, and PET-MAD relaxed them, and then, with every mass set to 25 u, melted the middle of the stack at 5000 K, held it at 3200 K for 4.5 ps, cooled it to 1400 K in 9 ps and then to 100 K, and relaxed it. r²SCAN at 500 eV (PAW, Γ point, dipole correction) then relaxed it for up to 12 steps, towards 0.12 eV/Å. Atoms tagged 0 stayed where the potentials put them, and those tagged 2 moved as one body. The undoped stacks' and crystalline oxides' values were calculated beforehand in the DFT code, with the same PAW files. A threshold shift is the vacuum step of a blank, which is the same stack with a layer of HfO₂, less this stack's.", "check_against_measurements": "This method missed its check: for six elements, differences between mean shifts were 0.32 V off, where 0.25 was allowed and predicting no change gives 0.44. That supports a large change's direction, and not its size. The other quantities are unchecked. No measured shift was compared for Be. No measured shift was compared for Ge.", "limits": "There is no silicon channel, gate metal or fixed charge, and the layer was put at the interface by hand. The potentials have no explicit long-range electrostatics. PET-MAD's energies favour large dipoles more than r²SCAN's do, so it probably exaggerates differences between layers. The slab's free faces can set its gap. The melt's height is fixed by an assumed volume for each oxide, which the added thickness mostly repeats.", "note": "This is one small glass. Its step scatters from glass to glass by 0.6 to 1.2 V, depending on the layer, so only the mean of many is a prediction. A state's shares are as the DFT code divides it among the atoms, and another division would give other shares.", "zero_of_the_shifts": "The blank only adds HfO₂ to HfO₂, which should shift nothing, yet its vacuum step lies 0.26 ± 0.05 V from that of the stack with no layer, for an unknown cause. So the zero of these shifts is unsure by about that much, and those from the blank were mostly more negative than the measured ones.", "threshold_shift_of_all_cells_V": {"mean": 0.158, "standard_error": 0.072, "cells": 126, "mean_from_the_stack_with_no_layer": 0.423}, "r2SCAN": {"vacuum_step_hafnia_less_silica_eV": -1.579, "slab_gap_eV": 4.193, "highest_filled_state_shares": {"O": 0.95, "Si": 0.0, "Hf": 0.05, "Ge": 0.0, "Be": 0.0}, "lowest_empty_state_shares": {"O": 0.59, "Si": 0.04, "Hf": 0.14, "Ge": 0.2, "Be": 0.02}, "threshold_shift_V": -0.365, "largest_force_left_eV_per_angstrom": 0.033, "dopants": {"Be": {"effective_coordination_number": 3.12, "oxygen_bond_angstrom": 1.559, "share_of_its_oxygens_on_Si": 0.58, "share_of_its_oxygens_on_Hf": 0.67}, "Ge": {"effective_coordination_number": 3.91, "oxygen_bond_angstrom": 1.745, "share_of_its_oxygens_on_Si": 0.36, "share_of_its_oxygens_on_Hf": 0.57}}, "Si_O_Si_bridges": 42, "oxygens_on_one_Si": 12, "O_O_bonds": 0}, "structure_from_the_learned_potentials": {"cell_angstrom": [10.5, 10.5, 28.0], "elements": "O O O O O Si Si O Si Si Si Si O O O O O O Si O O O Si O Si Si O Si Si O O O O O O Si O O O O Si O O O O Si Si Si O O O Si Si Si O O O O O O O Si O O O Si O O Si Si O O Hf Hf O Hf Hf O Hf O O O O O Hf O O O O Hf O O Hf Hf Hf Hf Hf O Hf O O Hf Hf O O O O O O O O Hf O O Hf O Hf O O O O O Hf O O Hf O O O O O Hf O O O O Hf O Hf O O O Hf O O O O Ge O Be Be O O Be Ge O O O Ge Ge O O O Be", "tags": "11100010101011010011110001001100010111001110101101010011110111000111000021212112221112111112212111112221211122222222222121111112212221112112122211111111111111111111", "positions_angstrom": [[7.42, 0.512, 9.682], [1.291, 7.845, 9.633], [2.765, 4.768, 13.0], [3.056, 2.138, 5.141], [9.836, 2.84, 7.434], [6.588, 8.017, 8.391], [9.239, 9.562, 12.01], [6.633, 6.939, 7.186], [2.781, 8.268, 9.202], [5.746, 5.693, 6.698], [4.94, 3.742, 11.022], [9.728, 3.36, 5.88], [7.695, 10.168, 12.163], [5.222, 8.704, 14.736], [7.892, 8.933, 8.236], [2.332, 0.663, 11.232], [4.562, 0.267, 6.308], [6.863, 2.815, 7.374], [6.228, 6.611, 11.289], [1.289, 3.029, 11.797], [9.503, 9.581, 10.389], [6.471, 7.368, 9.876], [1.737, 2.535, 5.975], [1.404, 1.349, 7.051], [3.181, 6.99, 6.554], [0.579, 6.383, 9.796], [0.522, 5.616, 8.383], [4.098, 9.515, 7.175], [8.808, 2.903, 11.616], [3.805, 9.713, 12.881], [2.936, 9.624, 8.327], [5.341, 8.984, 8.064], [10.031, 4.957, 6.005], [9.871, 1.626, 11.543], [1.696, 6.51, 6.153], [0.975, 1.64, 11.041], [3.574, 8.794, 10.542], [0.034, 10.119, 12.919], [3.284, 7.019, 8.189], [5.412, 4.876, 8.06], [3.701, 10.235, 11.35], [0.754, 1.689, 9.456], [5.314, 5.313, 11.085], [1.871, 3.975, 6.743], [3.385, 3.752, 10.606], [6.883, 3.196, 5.779], [0.239, 9.861, 14.57], [2.211, 4.315, 11.551], [3.531, 8.483, 6.052], [9.011, 8.149, 12.832], [0.426, 2.668, 5.019], [4.458, 8.316, 13.326], [5.512, 3.273, 8.174], [0.095, 1.511, 8.006], [9.612, 6.531, 10.377], [7.64, 5.968, 11.818], [1.506, 5.547, 10.835], [3.595, 9.326, 17.095], [6.562, 4.777, 5.65], [5.205, 0.421, 11.123], [7.36, 2.14, 11.736], [8.615, 10.095, 9.076], [9.449, 0.382, 7.909], [4.343, 6.039, 5.974], [8.344, 2.953, 5.171], [6.837, 0.693, 11.184], [5.624, 2.961, 9.761], [5.594, 7.632, 12.382], [0.892, 5.282, 6.845], [4.426, 1.811, 5.932], [4.299, 2.592, 7.355], [5.72, 2.302, 5.084], [7.277, 1.705, 22.551], [1.878, 5.388, 17.59], [2.024, 0.561, 22.97], [0.366, 8.232, 18.767], [3.777, 1.712, 22.551], [5.364, 3.925, 19.292], [9.084, 5.184, 17.334], [2.021, 5.815, 22.978], [0.274, 2.965, 20.972], [9.024, 8.254, 22.92], [9.59, 2.382, 15.209], [0.465, 9.516, 17.36], [3.659, 2.907, 18.774], [5.529, 0.561, 22.974], [7.401, 3.886, 17.248], [5.105, 1.087, 14.647], [3.724, 4.472, 17.442], [5.808, 5.168, 17.76], [9.401, 1.685, 18.04], [0.272, 5.49, 21.164], [3.772, 6.965, 22.548], [0.132, 2.894, 18.909], [9.025, 9.622, 21.442], [5.165, 0.067, 16.332], [7.107, 8.203, 18.829], [5.526, 9.431, 19.327], [8.964, 6.024, 13.469], [0.021, 6.624, 17.57], [9.022, 5.813, 22.981], [0.274, 1.708, 22.551], [5.526, 9.626, 21.445], [7.208, 2.858, 14.696], [5.524, 5.817, 22.978], [1.809, 1.711, 18.626], [1.825, 2.984, 15.11], [2.267, 7.009, 18.658], [7.277, 0.24, 21.153], [5.524, 3.003, 22.925], [9.025, 3.0, 22.934], [2.023, 9.628, 21.442], [2.021, 8.256, 22.914], [0.273, 8.216, 20.961], [7.275, 6.962, 22.55], [0.273, 0.243, 21.156], [9.024, 4.372, 21.459], [7.284, 2.962, 20.972], [5.52, 8.257, 22.92], [3.992, 1.382, 17.405], [3.775, 8.217, 20.962], [2.262, 5.757, 15.488], [3.849, 8.286, 18.873], [2.109, 9.506, 19.293], [1.061, 0.57, 15.352], [8.109, 2.1, 16.626], [8.904, 5.014, 15.214], [7.279, 8.212, 20.964], [3.773, 5.489, 21.165], [5.097, 3.02, 12.462], [3.778, 0.243, 21.158], [5.524, 4.377, 21.456], [2.026, 3.002, 22.926], [6.739, 0.852, 17.076], [0.37, 4.066, 17.24], [9.012, 3.897, 12.946], [0.272, 6.964, 22.548], [7.601, 6.446, 17.904], [2.032, 0.154, 17.396], [9.023, 0.556, 22.972], [8.965, 8.896, 19.212], [7.276, 5.489, 21.164], [2.021, 4.375, 21.454], [3.776, 2.965, 20.969], [2.0, 4.177, 19.301], [5.295, 6.861, 18.799], [7.733, 7.36, 14.704], [6.28, 7.578, 15.655], [8.838, 3.931, 10.398], [8.516, 8.616, 14.257], [8.669, 5.408, 10.638], [1.212, 8.552, 14.832], [9.22, 9.647, 15.073], [0.603, 2.1, 15.171], [1.734, 7.006, 14.252], [3.278, 7.247, 13.515], [4.554, 3.848, 14.98], [6.496, 8.789, 16.902], [5.569, 2.686, 14.127], [2.89, 4.198, 14.639], [5.473, 6.129, 15.994], [9.269, 4.396, 19.26], [0.404, 6.26, 13.464], [8.729, 3.489, 14.451]]}, "structure_after_r2SCAN": {"cell_angstrom": [10.5, 10.5, 28.0], "elements": "O O O O O Si Si O Si Si Si Si O O O O O O Si O O O Si O Si Si O Si Si O O O O O O Si O O O O Si O O O O Si Si Si O O O Si Si Si O O O O O O O Si O O O Si O O Si Si O O Hf Hf O Hf Hf O Hf O O O O O Hf O O O O Hf O O Hf Hf Hf Hf Hf O Hf O O Hf Hf O O O O O O O O Hf O O Hf O Hf O O O O O Hf O O Hf O O O O O Hf O O O O Hf O Hf O O O Hf O O O O Ge O Be Be O O Be Ge O O O Ge Ge O O O Be", "tags": "11100010101011010011110001001100010111001110101101010011110111000111000021212112221112111112212111112221211122222222222121111112212221112112122211111111111111111111", "positions_angstrom": [[7.347, 0.509, 9.628], [1.213, 7.85, 9.575], [2.661, 4.698, 13.003], [3.056, 2.138, 5.141], [9.836, 2.84, 7.434], [6.588, 8.017, 8.391], [9.056, 9.464, 11.977], [6.633, 6.939, 7.186], [2.718, 8.257, 9.173], [5.746, 5.693, 6.698], [4.788, 3.698, 10.978], [9.728, 3.36, 5.88], [7.517, 10.079, 12.079], [4.899, 8.548, 14.67], [7.892, 8.933, 8.236], [2.208, 0.659, 11.245], [4.562, 0.267, 6.308], [6.863, 2.815, 7.374], [6.081, 6.555, 11.232], [1.13, 3.053, 11.777], [9.409, 9.545, 10.378], [6.403, 7.356, 9.861], [1.737, 2.535, 5.975], [1.404, 1.349, 7.051], [3.181, 6.99, 6.554], [0.516, 6.384, 9.79], [0.522, 5.616, 8.383], [4.098, 9.515, 7.175], [8.667, 2.841, 11.565], [3.663, 9.681, 12.829], [2.936, 9.624, 8.327], [5.341, 8.984, 8.064], [10.031, 4.957, 6.005], [9.759, 1.589, 11.505], [1.696, 6.51, 6.153], [0.866, 1.646, 11.042], [3.466, 8.766, 10.535], [-0.18, 10.024, 12.905], [3.284, 7.019, 8.189], [5.412, 4.876, 8.06], [3.573, 10.225, 11.314], [0.719, 1.71, 9.455], [5.151, 5.273, 11.019], [1.871, 3.975, 6.743], [3.234, 3.706, 10.566], [6.883, 3.196, 5.779], [-0.048, 9.753, 14.55], [2.096, 4.307, 11.54], [3.531, 8.483, 6.052], [8.788, 8.049, 12.787], [0.426, 2.668, 5.019], [4.205, 8.224, 13.215], [5.512, 3.273, 8.174], [0.095, 1.511, 8.006], [9.532, 6.472, 10.343], [7.487, 5.889, 11.742], [1.454, 5.594, 10.855], [3.195, 9.12, 17.0], [6.562, 4.777, 5.65], [5.075, 0.393, 11.051], [7.228, 2.07, 11.697], [8.58, 10.112, 9.062], [9.449, 0.382, 7.909], [4.343, 6.039, 5.974], [8.344, 2.953, 5.171], [6.707, 0.646, 11.114], [5.535, 2.932, 9.751], [5.387, 7.536, 12.328], [0.892, 5.282, 6.845], [4.426, 1.811, 5.932], [4.299, 2.592, 7.355], [5.72, 2.302, 5.084], [6.804, 1.462, 22.44], [1.418, 5.196, 17.484], [1.551, 0.319, 22.859], [-0.09, 8.039, 18.644], [3.303, 1.469, 22.439], [4.907, 3.731, 19.165], [8.633, 4.978, 17.264], [1.548, 5.572, 22.867], [-0.199, 2.722, 20.861], [8.551, 8.012, 22.809], [9.294, 2.242, 15.134], [0.053, 9.306, 17.234], [3.213, 2.711, 18.664], [5.056, 0.318, 22.863], [6.983, 3.653, 17.132], [4.797, 0.937, 14.566], [3.261, 4.253, 17.303], [5.358, 4.932, 17.595], [9.003, 1.463, 17.926], [-0.201, 5.248, 21.052], [3.299, 6.722, 22.437], [-0.298, 2.684, 18.798], [8.552, 9.38, 21.33], [4.778, -0.119, 16.236], [6.657, 7.972, 18.735], [5.065, 9.188, 19.226], [8.717, 5.904, 13.445], [-0.437, 6.424, 17.475], [8.549, 5.57, 22.87], [-0.2, 1.465, 22.44], [5.052, 9.383, 21.334], [6.94, 2.676, 14.58], [5.051, 5.574, 22.866], [1.39, 1.519, 18.524], [1.502, 2.936, 15.027], [1.794, 6.804, 18.558], [6.804, -0.003, 21.042], [5.05, 2.761, 22.814], [8.552, 2.757, 22.822], [1.55, 9.386, 21.331], [1.548, 8.013, 22.803], [-0.2, 7.974, 20.85], [6.802, 6.719, 22.439], [-0.2, 0.0, 21.044], [8.551, 4.129, 21.348], [6.81, 2.72, 20.861], [5.047, 8.015, 22.809], [3.597, 1.175, 17.329], [3.302, 7.974, 20.851], [2.012, 5.689, 15.439], [3.397, 8.054, 18.76], [1.657, 9.296, 19.189], [0.764, 0.468, 15.337], [7.742, 1.879, 16.488], [8.535, 4.866, 15.154], [6.806, 7.969, 20.853], [3.3, 5.247, 21.054], [4.925, 2.961, 12.408], [3.304, 0.0, 21.047], [5.051, 4.135, 21.344], [1.553, 2.76, 22.814], [6.37, 0.638, 16.945], [-0.074, 3.869, 17.144], [8.813, 3.811, 12.908], [-0.201, 6.721, 22.436], [7.144, 6.216, 17.823], [1.636, -0.056, 17.326], [8.55, 0.314, 22.86], [8.508, 8.683, 19.105], [6.803, 5.246, 21.053], [1.548, 4.133, 21.343], [3.303, 2.722, 20.857], [1.552, 3.985, 19.19], [4.814, 6.626, 18.62], [7.44, 7.253, 14.629], [5.96, 7.408, 15.556], [8.709, 3.874, 10.352], [8.228, 8.508, 14.188], [8.567, 5.355, 10.579], [0.928, 8.443, 14.8], [8.911, 9.558, 14.998], [0.308, 2.01, 15.12], [1.483, 6.919, 14.185], [2.953, 7.227, 13.33], [4.295, 3.642, 15.0], [6.121, 8.595, 16.831], [5.292, 2.529, 14.064], [2.654, 4.103, 14.639], [5.152, 5.946, 15.825], [8.814, 4.16, 19.163], [0.156, 6.114, 13.45], [8.445, 3.355, 14.386]]}, "run_times": ["melt and quench of 2 cells with the learned potential PET-MAD, 64 runs (164 atoms): 3,076 to 6,267 s each on 4 vCPUs (AMD EPYC).", "r²SCAN relaxation, 128 runs (164 atoms): 103 to 547 s each on 16 vCPUs (AMD EPYC, Intel Xeon).", "HSE06 single point, 4 runs (164 atoms): 415 to 1,285 s each on 16 vCPUs (AMD EPYC, Intel Xeon)."]}